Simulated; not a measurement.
{"reaction": "[TaO(OH)₃(H₂O)₂] + C₇H₆O₃ ⇌ [Ta(C₇H₄O₃)(OH)₃(H₂O)] + 2 H₂O", "what": "Exchange of hydroxide, oxide or water for C₇H₆O₃, to give Ta(V) with 1 × salicylate, at a net charge of 0", "ligand": {"name": "salicylate", "as_a_neutral_molecule": "C₇H₆O₃", "SMILES_without_its_movable_protons,_and_with_its_donors_numbered": "[O-:1]c1ccccc1C([O-:2])=[O:3]"}, "about": "An equilibrium in water at 25 °C and infinite dilution, of the sort that decides what wet etches, cleans and polishes dissolve and keep in solution. A complex here has one central atom, and is given in its lowest form found, with whatever number of bound waters that has. Ions and ligands are crossed to fill series, so many of these species would really precipitate, polymerise or react further, or form too slowly to be seen, and none of that is considered.", "series": ["Exchange of hydroxide, oxide or water for C₇H₆O₃, to give M(V) with 1 × salicylate, at a net charge of 0", "Exchange of hydroxide, oxide or water for L, with a charge of 0, to give Ta(V) with 1 × L, at a net charge of 0", "Exchange of hydroxide, oxide or water for C₇H₆O₃, to give Ta(V) with n × salicylate, at a net charge of 0", "Exchange of hydroxide, oxide or water for C₇H₆O₃, to give Ta(V) with 1 × salicylate, at a net charge of q"], "method": {"solvent": "There are two models of the water, both inside a continuum. The fuller one gives each solute 12 explicit outer waters, beyond any that are bound to its centre. The other has no outer waters. The continuum has no hydrogen bonds, and hydrates small or highly charged ions too weakly, so without outer waters a reaction that neutralises charge is often too favourable by many powers of ten.", "structures": "The learned potential OrbMol-v2, with a cheap continuum and corrections from DFT, searched the number of bound waters, the donors, the protons' places, the shape and the conformation. The lowest forms were then relaxed in B3LYP-D4 by PySCF, in C-PCM water with SMD's radii, with def2-SVP on H to F, def2-TZVP on heavier atoms (less the main groups' f functions), and diffuse functions on N, chalcogens and halogens. They were ranked by their free energy in ωB97M-V, the main method, less 8 kJ/mol for each bound water, which is our estimate of its gain from outer waters. The lowest was given outer waters, as were any close second and any likely form with one or two more bound waters, which may last only among outer ones. The lowest of those was then taken, by that method and the potential's vibrations, or by DFT's own where those were in doubt. It's used in every method. The model with no outer waters uses the form from which that cluster was begun, which needn't be its own lowest. Except under its clusters, a species is described below as it is with no outer waters.", "outer_waters": "The learned potential searched about 250 arrangements of the outer waters on that form, and B3LYP-D4 relaxed the whole of the likeliest cluster in which the solute keeps its protons and ligands. Its vibrations are from one-sided differences of DFT's forces, less the potential's estimate of their anharmonic error. A solute X has the chemical potential of X(H₂O)₁₂, less that of (H₂O)₁₂ at a twelfth of the liquid's concentration. One minimum so stands for the liquid's many arrangements. Bound waters may come off as it relaxes, which leaves more than 12 outer ones, and those further ones are subtracted at water's own chemical potential. The solute's conformation isn't searched again among the waters, so it may keep an inner hydrogen bond that they would really open. A free ligand, or an ion with only water's ligands, usually has the mean of two or three independent searches. Any CCSD(T) value with outer waters is ωB97M-V's, plus what CCSD(T) changes in the reaction without them, in which each proton is for this counted as H₃O⁺ less H₂O. There is none if a species has another form among the waters.", "free_energies": "All methods share the terms for nuclear motion: a rigid rotor with B3LYP-D4's unscaled harmonic vibrations, from differences of its forces, with Grimme's free-rotor entropy for modes under about 100 cm⁻¹. Small imaginary wavenumbers, which waters' nearly free turns often give, count as real. The terms include the spin's multiplicity and the symmetry number, which for a complex and its clusters is that of its donors on the nearest ideal polyhedron, halved if it's chiral and its ligand isn't. A linear complex has the whole molecule's, if that is larger. Other forms, conformers and orbital degeneracy aren't counted. Solutes are at 1 mol/L, and water is the pure liquid.", "stand_ins": "So it searched again, with a closed-shell element standing in for the centre, for the outer waters of [TaO(OH)₃(H₂O)₂], and for the outer waters of [Ta(C₇H₄O₃)(OH)₃(H₂O)]. DFT relaxed both results with the real element, and the second was taken if it was clearly lower or a new form.", "energies": "Final energies are single points by PySCF, in the def2-TZVPD basis with density fitting, in SMD's continuum of water at 25 °C, with SMD18's radii for Br and I and at least 2 Å for each metal. Elements past Kr have def2's scalar-relativistic core potentials, and there is no other relativity, no spin–orbit coupling and no counterpoise correction. The second continuum is C-PCM, with 1.2 times the van der Waals radii (1.32 Å for H, and at least 2.4 Å for metals) and no surface tensions. The values in a vacuum are on the same structures. There most ions with two or more negative charges don't bind their last electrons, which only the basis holds in. CCSD(T) is a composite estimate of its basis limit in a vacuum, with ωB97M-V's solvation energy added: Hartree–Fock in quadruple zeta, MP2's correlation extrapolated from triple and quadruple zeta (both by PySCF), and Psi4's DLPNO-CCSD(T) less its local MP2 in triple zeta, with its normal cut-offs, but for a tight one on pairs and looser ones on triples. The bases are jun-cc-pV(n+d)Z for H, B to F and Al to Cl, cc-pwCVnZ for the d block, and aug-cc-pwCVnZ less its highest diffuse shell for the heavier p block, with core potentials from Cu on. The d block's outer cores and the heavier p block's d shells are correlated, and other cores are frozen. On 14 small reactions of ours, the local approximation was 0.014 eV (0.6% of their mean size) from canonical CCSD(T) on average, and at most 0.04 eV (3%), and bound every complex a little too weakly. The local approximation can err more for a metal's oxo ions than for other species. On seven such reactions it was within 0.04 eV of canonical CCSD(T) for four, and off by 1.0, 2.2 and 2.3 powers of ten for the rest, the last being for HMnO₄'s pKa with no outer waters, which it puts at −2.0 against the canonical −4.3 (about 50% off).", "water": "With outer waters, a water molecule's chemical potential is the step from (H₂O)₁₂ to (H₂O)₁₃, by the means of about 16 searches of each. Without them, it's that of one molecule in the continuum, at 55.34 mol/L.", "properties": "Charges, spins and Wiberg's bond orders are of ωB97M-V's orbitals in SMD, in intrinsic atomic orbitals that are built on the free atoms' Hartree–Fock orbitals. The frontier levels are that calculation's too, where the lowest empty one is often a diffuse state, and the dipole is about the centre of mass.", "tests": "Of 464 species that were searched again with twice the starts, 13 came out over 14 kJ/mol lower with outer waters, which is 2.5 powers of ten in a constant, and 13 as much higher. The largest fall was 25 kJ/mol. Of 925 searches of outer waters on ions that had several, 1 ended over 25 kJ/mol above their middle one, or the lower of two. Such a stray is left out, but wouldn't be noticed in a complex with a ligand, which nearly always has only one. In 189 reactions with no outer waters, ωB97M-V/def2-QZVPPD was 2.9 kJ/mol from the main method on average (4.2% of their free energies' mean size). In 189 reactions with no outer waters, ωB97M-V by Psi4 was 0.9 kJ/mol from the main method on average (1.3% of their free energies' mean size).", "runs": "The runs below include those on rival forms, whose warnings needn't apply to the forms that are used."}, "results": [{"model": "with 12 outer waters", "equation": "[TaO(OH)₃(H₂O)₂] + C₇H₆O₃ ⇌ [Ta(C₇H₄O₃)(OH)₃(H₂O)] + 2 H₂O", "known_error": "We found too few measured constants of this sort to check it. As a rough guide, this is the check of our binding constants. Against 553 binding constants that were measured, or follow from measured constants, ωB97M-V's values with 12 outer waters were 2.5 powers of ten off on average (50% of their mean size), with a mean error of +1.8.", "scatter": "Independent searches of one solute's outer waters scatter by about 6 kJ/mol, which here is a standard deviation of about 1.4 in the value.", "log₁₀ K of exchange": {"ωB97M-V": 7.1, "PBE0-D3(BJ)": 7.9, "r²SCAN-D4": 7.2}}, {"model": "with no outer waters", "equation": "[TaO(OH)₃(H₂O)₂] + C₇H₆O₃ ⇌ [Ta(C₇H₄O₃)(OH)₃(H₂O)] + 2 H₂O", "known_error": "We found too few measured constants of this sort to check it. As a rough guide, this is the check of our binding constants. Against 553 binding constants that were measured, or follow from measured constants, ωB97M-V's values with no outer waters were 9.3 powers of ten off on average (185% of their mean size), with a mean error of +9.3.", "log₁₀ K of exchange": {"ωB97M-V": 8.4, "PBE0-D3(BJ)": 8.3, "r²SCAN-D4": 7.7, "LC-ωPBE-D3(BJ)": 9.5}, "in_another_continuum": {"ωB97M-V in C-PCM": 9.4}}], "free_energy's_parts_kJ_per_mol": {"ωB97M-V energy in a vacuum": -92.5, "ωB97M-V SMD solvation": 65.3, "B3LYP-D4 nuclear motion, with spin and symmetry": -20.6, "total with no outer waters": -47.9, "ωB97M-V change to the model with outer waters": 7.5, "total with 12 outer waters": -40.4}, "second_search": {"about": "The species were searched again, with twice the starts and other random numbers, and their outer waters once more. The record's other values are the first search's.", "equation": "[Ta(OH)₅(H₂O)] + C₇H₆O₃ ⇌ [Ta(C₇H₄O₃)(OH)₃(H₂O)] + 2 H₂O", "ωB97M-V's log₁₀ K of exchange": {"with 12 outer waters": 6.8, "with no outer waters": 6.8}, "ωB97M-V_free_energy_above_the_first_search's_form_with_no_outer_waters_kJ_per_mol": {"[TaO(OH)₃(H₂O)₂]": -7.8, "C₇H₆O₃": 0.0, "[Ta(C₇H₄O₃)(OH)₃(H₂O)]": 1.3}}, "species": [{"species": "[TaO(OH)₃(H₂O)₂]", "spin": "singlet", "coordination_number": 6, "shape": "distorted octahedral", "opposite_each_other": ["H₂O and O", "H₂O and OH", "OH and OH"], "bonds_to_the_centre": [{"donor": "O", "B3LYP-D4_lengths_Å": [1.771], "ωB97M-V_bond_orders": [1.7]}, {"donor": "OH", "B3LYP-D4_lengths_Å": [1.96, 1.98, 1.981], "ωB97M-V_bond_orders": [0.83, 0.78, 0.77]}, {"donor": "H₂O", "B3LYP-D4_lengths_Å": [2.268, 2.445], "ωB97M-V_bond_orders": [0.3, 0.19]}], "ωB97M-V_charges_e": {"Ta": 1.89, "OH, on average": -0.46, "H₂O, on average": 0.16, "O": -0.81}, "most_positive_proton": {"on": "O", "ωB97M-V_charge_e": 0.441, "B3LYP-D4_bond_length_Å": 0.971}, "ωB97M-V_levels_eV": {"highest filled": -10.552, "lowest empty": 0.612}, "ωB97M-V_dipole_D": 18.75, "ωB97M-V_SMD_solvation_energy_kJ_per_mol": -246.6, "CCSD_T1_diagnostic": 0.0189, "B3LYP-D4_zero_point_energy_kJ_per_mol": 237.2, "symmetry_number": 1, "searched": {"relaxations by the learned potential": 264, "constitutions ranked by DFT": 14, "forms that DFT began to relax": 7}, "other_forms": [{"form": "[Ta(OH)₅(H₂O)]", "spin": "singlet", "shape": "octahedral", "donors": {"OH": 5, "H₂O": 1}, "free_energy_above_it_with_no_outer_waters_kJ_per_mol": {"ωB97M-V": -6.3, "PBE0-D3(BJ)": -4.6, "r²SCAN-D4": -7.1, "LC-ωPBE-D3(BJ)": -8.1}}, {"form": "[Ta(OH)₅]", "spin": "singlet", "shape": "trigonal bipyramidal", "donors": {"OH": 5}, "free_energy_above_it_with_no_outer_waters_kJ_per_mol": {"ωB97M-V": 4.1, "PBE0-D3(BJ)": -0.4, "r²SCAN-D4": 3.8, "LC-ωPBE-D3(BJ)": -0.5}}], "forms_compared_with_outer_waters": {"about": "Each is from its own search, and as DFT left it. Their free energies are by ωB97M-V and the learned potential's vibrations, and are unsure by about 10 kJ/mol. ", "forms": [{"form": "[TaO(OH)₃(H₂O)₂]", "spin": "singlet", "shape": "octahedral", "donors": {"OH": 3, "H₂O": 2, "O": 1}, "free_energy_kJ_per_mol": 0}, {"form": "[Ta(OH)₅(H₂O)]", "spin": "singlet", "shape": "octahedral", "donors": {"OH": 5, "H₂O": 1}, "free_energy_kJ_per_mol": 1}]}, "its_clusters_with_outer_waters": [{"hydrogen_bonds_given_to_the_outer_waters": 6, "hydrogen_bonds_taken_from_them": 4, "ωB97M-V_charge_on_them_e": 0.1, "B3LYP-D4_bonds_to_the_centre_Å": {"O": [1.796], "OH": [1.96, 1.962, 2.007], "H₂O": [2.196, 2.381]}, "ωB97M-V_chemical_potential_less_that_with_no_outer_waters_kJ_per_mol": -24.8}, {"hydrogen_bonds_given_to_the_outer_waters": 7, "hydrogen_bonds_taken_from_them": 6, "ωB97M-V_charge_on_them_e": 0.1, "B3LYP-D4_bonds_to_the_centre_Å": {"O": [1.787], "OH": [1.928, 1.988, 2.009], "H₂O": [2.242, 2.423]}, "ωB97M-V_chemical_potential_less_that_with_no_outer_waters_kJ_per_mol": -14.5}]}, {"species": "C₇H₆O₃", "spin": "singlet", "the_ligands'_movable_protons_are_on": {"phenolic O": 1, "carboxyl O": 1}, "most_positive_proton": {"on": "O", "ωB97M-V_charge_e": 0.435, "B3LYP-D4_bond_length_Å": 0.976}, "ωB97M-V_most_negative_donor's_charge_e": -0.59, "ωB97M-V_levels_eV": {"highest filled": -8.823, "lowest empty": 0.393}, "ωB97M-V_dipole_D": 3.48, "ωB97M-V_SMD_solvation_energy_kJ_per_mol": -26.5, "CCSD_T1_diagnostic": 0.0147, "B3LYP-D4_zero_point_energy_kJ_per_mol": 313.2, "symmetry_number": 1, "searched": {"relaxations by the learned potential": 176, "constitutions ranked by DFT": 2, "forms that DFT began to relax": 3}, "its_clusters_with_outer_waters": [{"hydrogen_bonds_given_to_the_outer_waters": 1, "hydrogen_bonds_taken_from_them": 3, "ωB97M-V_charge_on_them_e": -0.01, "ωB97M-V_chemical_potential_less_that_with_no_outer_waters_kJ_per_mol": 15.4}, {"hydrogen_bonds_given_to_the_outer_waters": 1, "hydrogen_bonds_taken_from_them": 3, "ωB97M-V_charge_on_them_e": 0.0, "ωB97M-V_chemical_potential_less_that_with_no_outer_waters_kJ_per_mol": 11.0}, {"hydrogen_bonds_given_to_the_outer_waters": 1, "hydrogen_bonds_taken_from_them": 4, "ωB97M-V_charge_on_them_e": -0.02, "ωB97M-V_chemical_potential_less_that_with_no_outer_waters_kJ_per_mol": 16.0}]}, {"species": "[Ta(C₇H₄O₃)(OH)₃(H₂O)]", "spin": "singlet", "coordination_number": 6, "shape": "distorted octahedral", "opposite_each_other": ["H₂O and OH", "OH and carboxyl O of C₇H₄O₃", "OH and phenolic O of C₇H₄O₃"], "bonds_to_the_centre": [{"donor": "phenolic O of C₇H₄O₃", "B3LYP-D4_lengths_Å": [1.988], "ωB97M-V_bond_orders": [0.7]}, {"donor": "carboxyl O of C₇H₄O₃", "B3LYP-D4_lengths_Å": [2.041], "ωB97M-V_bond_orders": [0.59]}, {"donor": "OH", "B3LYP-D4_lengths_Å": [1.917, 1.92, 1.926], "ωB97M-V_bond_orders": [0.95, 0.95, 0.93]}, {"donor": "H₂O", "B3LYP-D4_lengths_Å": [2.294], "ωB97M-V_bond_orders": [0.28]}], "ωB97M-V_charges_e": {"Ta": 2.0, "C₇H₄O₃": -1.1, "OH, on average": -0.36, "H₂O": 0.19}, "most_positive_proton": {"on": "O", "ωB97M-V_charge_e": 0.443, "B3LYP-D4_bond_length_Å": 0.972}, "ωB97M-V_levels_eV": {"highest filled": -8.699, "lowest empty": 0.352}, "ωB97M-V_dipole_D": 12.85, "ωB97M-V_SMD_solvation_energy_kJ_per_mol": -146.2, "CCSD_T1_diagnostic": 0.0173, "B3LYP-D4_zero_point_energy_kJ_per_mol": 417.6, "symmetry_number": 0.5, "searched": {"relaxations by the learned potential": 220, "constitutions ranked by DFT": 32, "forms that DFT began to relax": 9}, "other_forms": [{"form": "[Ta(C₇H₅O₃)(OH)₄(H₂O)]", "spin": "singlet", "shape": "octahedral", "donors": {"carboxyl O of C₇H₅O₃": 1, "OH": 4, "H₂O": 1}, "the_ligands'_movable_protons_are_on": {"phenolic O": 1}, "free_energy_above_it_with_no_outer_waters_kJ_per_mol": {"ωB97M-V": 18.6, "PBE0-D3(BJ)": 14.4, "r²SCAN-D4": 10.4, "LC-ωPBE-D3(BJ)": 19.6}}], "B3LYP-D4_harmonic_wavenumbers_cm⁻¹": "28 34 47 84 106 136 144 152 170 182 208 218 226 240 254 266 283 290 308 321 396 416 429 437 451 457 489 545 595 623 632 639 649 679 681 719 783 822 867 901 904 997 1028 1053 1115 1148 1162 1253 1264 1345 1369 1485 1496 1589 1613 1635 1657 3185 3198 3204 3212 3736 3804 3814 3820 3824", "B3LYP-D4_atoms_Å": "Ta 0.000 0.000 0.000; O 0.679 -1.324 1.318; C 0.363 -2.569 1.694; C 1.285 -3.283 2.481; C 0.997 -4.576 2.906; C -0.218 -5.187 2.558; C -1.135 -4.485 1.785; C -0.869 -3.176 1.339; C -1.893 -2.472 0.525; O -1.570 -1.303 0.019; O -3.011 -2.953 0.323; H 2.226 -2.797 2.746; H 1.726 -5.117 3.515; H -0.442 -6.203 2.890; H -2.086 -4.944 1.507; O 1.715 0.863 0.031; O -0.910 1.231 1.153; O 0.929 -1.560 -1.402; O -0.611 0.679 -1.695; H 2.522 0.638 0.516; H -0.508 1.993 1.596; H 1.256 -1.243 -2.260; H 1.629 -2.124 -1.033; H -0.794 0.229 -2.533", "forms_compared_with_outer_waters": {"about": "Each is from its own search, and as DFT left it. Their free energies are by ωB97M-V and the learned potential's vibrations, and are unsure by about 10 kJ/mol. ", "forms": [{"form": "[Ta(C₇H₄O₃)(OH)₃(H₂O)]", "spin": "singlet", "shape": "octahedral", "donors": {"phenolic O of C₇H₄O₃": 1, "carboxyl O of C₇H₄O₃": 1, "OH": 3, "H₂O": 1}, "free_energy_kJ_per_mol": 0}, {"form": "[Ta(C₇H₅O₃)(OH)₄(H₂O)]", "spin": "singlet", "shape": "octahedral", "donors": {"carboxyl O of C₇H₅O₃": 1, "OH": 4, "H₂O": 1}, "the_ligands'_movable_protons_are_on": {"phenolic O": 1}, "free_energy_kJ_per_mol": 17}]}, "its_clusters_with_outer_waters": [{"hydrogen_bonds_given_to_the_outer_waters": 5, "hydrogen_bonds_taken_from_them": 4, "ωB97M-V_charge_on_them_e": 0.24, "B3LYP-D4_bonds_to_the_centre_Å": {"phenolic O of C₇H₄O₃": [2.033], "carboxyl O of C₇H₄O₃": [2.039], "OH": [1.897, 1.904, 1.951], "H₂O": [2.241]}, "ωB97M-V_chemical_potential_less_that_with_no_outer_waters_kJ_per_mol": -16.1}], "the_first_cluster's_B3LYP-D4_atoms_Å": "Ta 0.000 0.000 0.000; O 1.174 -1.210 1.136; C 1.313 -2.533 1.262; C 2.484 -3.028 1.869; C 2.679 -4.398 2.020; C 1.710 -5.309 1.573; C 0.547 -4.827 0.983; C 0.325 -3.447 0.813; C -0.950 -3.000 0.192; O -1.086 -1.723 -0.079; O -1.862 -3.792 -0.063; H 3.231 -2.312 2.216; H 3.598 -4.761 2.489; H 1.865 -6.384 1.689; H -0.220 -5.521 0.634; O 1.480 1.270 0.061; O -0.991 0.786 1.415; O 1.182 -0.992 -1.625; O -0.986 0.766 -1.439; H 2.429 1.055 0.257; H -0.623 1.354 2.156; H 1.278 -0.502 -2.485; H 2.114 -1.257 -1.372; H -1.097 0.662 -2.430; O 2.172 0.347 3.262; H 1.883 -0.206 2.502; H 3.058 0.655 3.018; O 4.120 0.858 0.298; H 4.411 1.667 -0.197; H 4.551 0.901 1.165; O 3.714 -1.545 -0.997; H 3.754 -2.259 -0.342; H 3.956 -0.727 -0.501; O 3.476 4.979 0.538; H 2.564 4.617 0.675; H 3.345 5.850 0.134; O 2.100 2.566 -2.310; H 3.018 2.847 -2.103; H 1.838 2.067 -1.502; O 0.215 2.309 3.221; H 0.987 1.697 3.295; H 0.491 2.984 2.565; O 1.557 0.451 -3.882; H 2.268 0.166 -4.476; H 1.876 1.277 -3.430; O 4.560 3.137 -1.121; H 4.248 3.876 -0.533; H 5.422 3.411 -1.468; O 1.029 3.799 0.927; H 0.361 4.113 0.292; H 1.217 2.879 0.609; O -1.183 0.664 -4.070; H -1.386 1.615 -4.242; H -0.214 0.583 -4.210; O -0.493 3.605 -1.749; H 0.446 3.506 -2.007; H -0.741 2.692 -1.494; O -1.735 3.380 -4.223; H -1.229 3.873 -4.886; H -1.290 3.576 -3.362"}], "run_times": ["a search by a learned potential (OrbMol-v2, with a cheap continuum), with single points by B3LYP-D4 in C-PCM water in PySCF, 3 runs (3 to 16 atoms): 18 to 310 s each on 8 vCPUs (AMD EPYC, Intel Xeon).", "relaxation of the likeliest forms by B3LYP-D4 in C-PCM water, in PySCF, 4 runs (14 to 17 atoms): 195 to 630 s each on 8 vCPUs (AMD EPYC).", "a search by a learned potential (OrbMol-v2, with a cheap continuum), with single points and forces by B3LYP-D4 in C-PCM water in PySCF (20 atoms): 181 s on 8 vCPUs (AMD EPYC).", "relaxation of the likeliest forms by B3LYP-D4 in C-PCM water, in PySCF, 2 runs (3 to 11 atoms): 17 to 43 s each on 4 vCPUs (AMD EPYC, Intel Xeon).", "vibrations by B3LYP-D4 in C-PCM water, in PySCF, 3 runs (3 to 11 atoms): 5 to 361 s each on 4 vCPUs (AMD EPYC, Intel Xeon).", "def2-TZVPD single points in PySCF, in four functionals in SMD water, and in ωB97M-V also in C-PCM and a vacuum, 12 runs (3 to 16 atoms): 11 to 272 s each on 4 vCPUs (AMD EPYC).", "vibrations by B3LYP-D4 in C-PCM water, in PySCF, 9 runs (14 to 27 atoms): 143 to 1,754 s each on 16 vCPUs (AMD EPYC, Intel Xeon).", "a search for forms with more bound waters by a learned potential (OrbMol-v2, with a cheap continuum), with single points by B3LYP-D4 in C-PCM water in PySCF, 4 runs (17 to 30 atoms): 41 to 273 s each on 8 vCPUs (AMD EPYC).", "a search of outer waters by a learned potential (OrbMol-v2, with a cheap continuum), 13 runs (50 to 63 atoms): 559 to 2,040 s each on 32 vCPUs (AMD EPYC, Intel Xeon).", "relaxation with outer waters by B3LYP-D4 in C-PCM water, in PySCF, 14 runs (50 to 52 atoms): 409 to 1,314 s each on 16 vCPUs (AMD EPYC, Intel Xeon).", "a search of outer waters by a learned potential (OrbMol-v2, with a cheap continuum), with a closed-shell stand-in for the centre, 9 runs (50 to 63 atoms): 758 to 2,723 s each on 32 vCPUs (AMD EPYC, Intel Xeon).", "def2-TZVPD single points in PySCF, in three functionals in SMD water, 9 runs (50 to 52 atoms): 920 to 1,620 s each on 16 vCPUs (AMD EPYC, Intel Xeon).", "vibrations with outer waters by B3LYP-D4 in C-PCM water, in PySCF, 20 runs (50 to 60 atoms): 1,316 to 3,439 s each on 32 vCPUs (AMD EPYC, Intel Xeon).", "a search by a learned potential (OrbMol-v2, with a cheap continuum), with single points and forces by B3LYP-D4 in C-PCM water in PySCF, 4 runs (16 to 30 atoms): 163 to 1,757 s each on 16 vCPUs (AMD EPYC, Intel Xeon).", "relaxation of the likeliest forms by B3LYP-D4 in C-PCM water, in PySCF, 2 runs (27 atoms): 801 to 881 s each on 16 vCPUs (Intel Xeon).", "def2-TZVPD single points in PySCF, in four functionals in SMD water, and in ωB97M-V also in C-PCM and a vacuum, 8 runs (24 to 27 atoms): 658 to 1,073 s each on 8 vCPUs (AMD EPYC).", "relaxation with outer waters by B3LYP-D4 in C-PCM water, in PySCF, 8 runs (60 to 63 atoms): 761 to 1,413 s each on 32 vCPUs (AMD EPYC).", "def2-TZVPD single points in PySCF, in three functionals in SMD water, 4 runs (60 to 63 atoms): 1,375 to 1,726 s each on 32 vCPUs (AMD EPYC)."]}